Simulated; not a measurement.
{"formula": "Sr2LaOsO6", "space_group": "P2_1/c", "property": "band gap", "method": {"name": "HSE06, without phonons or spin–orbit coupling", "program": "dft", "known_error": "In our one test on a magnet of a 4d or 5d metal HSE06's gap was about 2 eV wider than the measured one, and in 44 magnetic insulators of 3d metals it missed by 0.7 eV on average."}, "notes": ["Spin–orbit coupling, which is left out, may change this gap.", "Coordinates of k are in the reciprocal axes of the conventional cell.", "The remaining notes are on the crystal's structure and ground state.", "The magnetic orders were compared without spin–orbit coupling, which is strong on Os, and can change which is lowest.", "r²SCAN can choose the wrong magnetic order, or give one to a crystal that really has none."], "structure": {"cell": {"a": 5.87, "b": 6.017, "c": 10.167, "beta": 124.53}, "sites": [["Sr", "4e", 0.2638, 0.0467, 0.75], ["La", "2a", 0, 0, 0], ["Os", "2d", 0.5, 0, 0.5], ["O", "4e", 0.1819, 0.0343, 0.2757], ["O", "4e", 0.2773, 0.6857, 0.0467], ["O", "4e", 0.375, 0.2309, 0.0543]], "relaxed_in": "r²SCAN", "starting_structure": "a calculated one from the Open Quantum Materials Database"}, "values": {"band_gap_eV": 2.35, "gap_type": "indirect", "valence_top_at": "zone-boundary point k = (0.5, 0.5, 0)", "conduction_bottom_at": "zone-boundary point k = (0, 0, 0.5)", "least_direct_gap_eV": 2.54, "least_direct_gap_at": "zone-boundary point k = (0, 0, 0.5)", "band_gap_with_spin_orbit_eV": null}, "ground_state": {"method": "r²SCAN", "program": "dft", "energy_above_hull_meV_per_atom": 6, "band_gap_eV": 1.15, "band_gap_with_spin_orbit_eV": 1.02, "magnetic_order": "antiferromagnetic"}, "notes_on_the_results": {"notes": ["HSE06 with spin–orbit coupling isn't set up here for magnets. The change that the coupling makes in r²SCAN would leave a gap of 2.22 eV, but what it does to this partly filled shell there needn't hold in HSE06."]}, "run_times": {"this_property": ["HSE06 single point with band energies (20 atoms, 24 k-points, bands at 7 k-points, spin-polarised): 85 s on 16 vCPUs (Intel Xeon)."]}}